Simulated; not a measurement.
{"formula": "Ba2OSe", "space_group": "Pmn2_1", "property": "point defect", "of": {"defect": "Co on Ba's site", "site": ["Ba", "2a", 0, 0.07, 0]}, "method": {"name": "r²SCAN+rVV10 supercell at one k-point, searched from several starting structures in PBEsol, relaxed in VASP, given its energies by single points in our DFT code, corrected for its size, and set against HSE06's band edges", "program": "VASP 6.6.1 for the supercells' structures, with our DFT code for their energies, our DFT code for the band edges and the permittivity, and pydefect 0.10.1 for the correction", "known_error": "Twenty-nine levels of Ti to Cu, nearly all in tetrahedral semiconductors, were 0.2 eV from measured ones on average, but both in gaps of over 3.5 eV were 0.8 too high; formation energies were 0.5 eV off for Schottky and Frenkel pairs, nearly all in halides, and a like calculation of neutral oxygen vacancies was 0.8 eV off. All those tests but the oxygen vacancies' had VASP's energies for the supercells, and not our DFT code's. The cells weren't relaxed again in our DFT code, which would usually change the energies only slightly. A capture's relaxation and emission peak are more sensitive to that."}, "notes": ["Charges from +3 to −3 were calculated, in a supercell of 48 atoms whose images lie 10.7 Å apart. There, at one mean-value k-point, away from Γ, VASP relaxed 40 defect structures with PBEsol, and then, with r²SCAN+rVV10, the best at each charge that the defect held. A relaxation stops, often at its first step in the second functional, once it is predicted to gain under 4 meV more in the first or 8 meV in the second, and that gain is counted. One that runs out of steps may have up to 50 meV left. The size correction (after Kumagai and Oba) uses a static permittivity of 13 to 22 by axis. Of two sites it is on the one that is lowest at a charge of +1, by 0.33 eV in PBEsol. Its other charges were started only there, and on another site its levels may differ.", "The remaining notes are on the crystal's structure and ground state.", "The gap in r²SCAN+rVV10 is typically 20 to 30% too narrow, by our tests."], "caution": "Some of these results are doubtful; see the notes after them.", "structure": {"cell": {"a": 4.107, "b": 8.483, "c": 6.553}, "sites": [["Ba", "2a", 0, 0.07, 0], ["Ba", "2a", 0, 0.6508, 0.0856], ["O", "2a", 0, 0.1251, 0.6207], ["Se", "2a", 0, 0.6479, 0.5933]], "relaxed_in": "r²SCAN+rVV10", "starting_structure": "a calculated one from the Open Quantum Materials Database"}, "values": {"host_band_gap_eV": 2.9, "stable_charges": [2, 1, 0, -1], "further_charges_may_be_stable": true, "transition_levels": [{"charges": "+2/+1", "above_valence_band_eV": 0.09, "below_conduction_band_eV": 2.81}, {"charges": "+1/0", "above_valence_band_eV": 0.45, "below_conduction_band_eV": 2.45}, {"charges": "0/-1", "above_valence_band_eV": 1.79, "below_conduction_band_eV": 1.11}], "formation_energy_with_fermi_level_at_valence_band_top_eV": {"+3": 1.32, "+2": 0.82, "+1": 0.91, "0": 1.36, "-1": 3.15, "-2": 6.6}, "formation_energy_with_fermi_level_in_mid_gap_eV": 1.36, "growth_for_these_energies": {"favours_the_defect": "most", "chemical_potentials_from_elements_at_0_K_eV": {"Co": 0.0, "Ba": -2.76}, "in_equilibrium_with": ["the phases into which the crystal would decompose, in its place", "solid BaO from the Materials Project", "solid Ba₃CoO₄ (structure by analogy)"]}, "unpaired_electrons": {"+2": 1, "+1": 4, "0": 3, "-1": 2}, "capture_of_a_carrier": {"charge_before": -1, "captures": "hole", "zero_phonon_line_eV": 1.79, "relaxation_energy_eV": 0.63, "mean_phonon_energy_meV": 28, "huang_rhys_factor": 22.5, "classical_barrier_to_nonradiative_capture_eV": 0.54, "emission_peak_if_radiative_eV": 1.16, "emission_width_at_300_K_eV": 0.44}}, "ground_state": {"method": "r²SCAN+rVV10", "program": "our DFT code", "energy_above_hull_meV_per_atom": 104, "magnetic_order": "none"}, "notes_on_the_results": {"notes": ["Aligned by the mean electrostatic potential, HSE06's valence-band top lies 0.37 eV below r²SCAN+rVV10's, and its conduction-band bottom 0.29 eV above r²SCAN+rVV10's, whose gap is 2.24 eV with the supercell's settings. Unless it is said below, a deep level stays put while those edges move, so its depth changes by that edge's shift.", "The formation energies and levels are from single points in our DFT code with r²SCAN+rVV10, at the same k-point, on the structures that VASP relaxed: the perfect cell's and the defect's at charges of +3, +2, +1, 0, −1, −2 and −3. The elements' energies are our DFT code's too, as the chemical potentials are. The structures, the spins, the orbitals that decide which states count and the relaxation that follows a capture are VASP's. So are r²SCAN's own gap and band edges above, and the energy by which the perfect crystal traps a carrier, which therefore compares only roughly with the energies here.", "At a charge of +1, with four unpaired electrons and 75% of the atoms' spin on one Co, it has 1 O at 1.76 Å and 2 Se at 2.29 Å, where Ba had 3 O at 2.53 to 2.75 Å and 2 Se at 3.21 Å (of which 2 O are now 4.05 Å away), and lies 1.3 Å off the site. At a charge of 0, with three unpaired electrons and 86% of the atoms' spin on one Co, it has 1 O at 1.79 Å and 2 Se at 2.39 Å, where Ba had 3 O at 2.53 to 2.75 Å and 2 Se at 3.21 Å (of which 2 O are now 4.11 Å away), and lies 1.4 Å off the site. At a charge of +2, with one unpaired electron and 82% of the atoms' spin on one Co, it has 2 O at 1.78 Å and 2 Se at 2.34 Å, where Ba had 3 O at 2.53 to 2.75 Å and 2 Se at 3.21 Å (of which 1 O is now 3.95 Å away), and lies 0.8 Å off the site, and one O atom has moved 1.2 Å towards the defect's site. At a charge of −1, with two unpaired electrons and 94% of the atoms' spin on one Co, it has 1 O at 1.84 Å and 2 Se at 2.52 Å, where Ba had 3 O at 2.53 to 2.75 Å and 2 Se at 3.21 Å (of which 2 O are now 4.12 Å away), and lies 1.4 Å off the site.", "These energies put the crystal 104 meV per atom above its competing phases of other formulas, so it is taken as level with them, which narrows the chemical potentials' range or fixes them.", "At a charge of −1 the defect can capture a hole from the valence-band top, which frees 1.79 eV. The atoms then move, by 2.9 amu^½ Å in mass-weighted distance, and give 0.63 eV to phonons, so the emission peaks at 1.16 eV. Of that relaxation, 0.27 eV is the correction for the cell's size, mostly for the ions' polarisation beyond it. The motion and its forces are only those within the cell. By the forces that set off that motion, the phonons' mean energy is 28 meV, and so the Huang–Rhys factor is 23. That makes the band 0.31 eV wide at half its height in the cold, and 0.44 eV at 300 K. The two states' parabolas cross 0.54 eV up, which is the classical barrier to capture without light. Any error in HSE06's gap passes into these energies. Stiff modes rule the phonons' mean energy, so the Huang–Rhys factor is a lower bound. This isn't the light of a transition within Co's own d or f shells, which wasn't calculated. The hole is taken from its band's edge, though by this method it first traps itself in this crystal, by 0.17 eV, which would lower the zero-phonon line by as much. In our tests in GaN, this method's emission peaks were 0.15 to 0.9 eV too low.", "Where Co has a partly filled d or f shell, its levels are less sure, since r²SCAN misplaces such a shell. At a charge of +3 a state with four unpaired electrons lay lowest in PBEsol, but had some of its charge in a band. So the one that was kept, with no unpaired electrons, may be an excited state, and that charge more stable than it seems. That near the valence-band top, and at so high a charge, (+2/+1) may not lie in the gap at all, given the error of the correction for the cell's size.", "With the Fermi level at the valence-band top, the formation energy is 10.21 eV at a charge of −3. By these runs that charge is never stable, and in a larger cell the defect may not keep it.", "O₂ is taken as no richer than at 1000 K and 1 bar, and all else is at 0 K. No growth is in equilibrium with so unstable a crystal. Its own atoms' chemical potentials are on average 0.10 eV higher than those that are used, and one element's may be many times that, which would shift the formation energies, but not the levels.", "At a charge of +3, where it isn't stable, the last carriers may be the band's own, which only so small a cell holds near the defect. The level (+2/+1) lies inside r²SCAN's own valence band, and would leave the gap if it moved with that edge to HSE06's. By this method, the last hole at a charge of +2 is bound hardly more deeply, if at all, than one that traps itself in the perfect crystal, which gains 0.17 eV with its self-interaction avoided. So it may belong or pass to the host, and that charge may not be stable. Only the nearest neighbours are listed, so longer bonds may be left out. HSE06 often makes so wide a gap too narrow, by a few tenths of an eV or, in the widest, by over 2 eV, so levels may lie further from one edge or both than is given, and one just inside the true gap may be missed. The edges' error also passes into the formation energies of charged states, and of those with a shallow or localised carrier.", "The remaining notes are on the crystal's structure and ground state.", "Another structure of this formula, one built by analogy with a form of Ba₂OTe, in space group P4/nmm, lies 75 meV per atom below the crystal."]}, "run_times": {"this_property": ["Our DFT code, r²SCAN single point, 2 runs (8 atoms): 15 s (54 k-points) and 27 s (168 k-points) on 4 vCPUs (Intel Xeon).", "Our DFT code, r²SCAN single point with band energies, 3 runs (8 atoms): from 15 s (54 k-points, bands at 4 k-points) to 45 s (54 k-points, bands at 84 k-points) on 4 vCPUs (Intel Xeon), summing to 77 s.", "Our DFT code, HSE06 single point with band energies (8 atoms, 54 k-points, bands at 4 k-points): 80 s on 16 vCPUs (Intel Xeon).", "Our DFT code, r²SCAN DFPT Γ-point phonons, permittivity and Born charges with their ground state (8 atoms, 72 k-points, further k-points of its own for the field's response): 55 s on 16 vCPUs (Intel Xeon).", "pydefect, finite-size charge corrections, 43 runs: 2 to 3 s each on 4 vCPUs (AMD EPYC), summing to 88 s.", "Our DFT code, r²SCAN+rVV10 single point, 8 runs (48 atoms, 1 k-point): from 27 s to 2.5 min (spin-polarised, charged cell) on 4 vCPUs (Intel Xeon), summing to 10 min.", "Our DFT code, r²SCAN+rVV10 single point with band energies (8 atoms, 108 k-points, bands at 4 k-points): 32 s on 4 vCPUs (Intel Xeon).", "Its runs, timed or not, include those on the perfect crystal, and any on an element, but not those behind its hull of competing phases."]}}